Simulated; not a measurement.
{"formula": "Mg3TeSe2", "space_group": "Cc", "property": "point defect", "of": {"defect": "Se vacancy", "site": ["Se", "4a", 0.3928, 0.2544, 0.6339]}, "method": {"name": "r²SCAN+rVV10 supercell at one k-point, searched from several starting structures in PBEsol, corrected for its size, and set against HSE06's band edges", "program": "VASP 6.6.1, with our DFT code for the band edges and the permittivity, and pydefect 0.10.1 for the correction", "known_error": "Seven anion vacancies' levels were 0.6 eV from measured ones on average; formation energies were 0.5 eV off for Schottky and Frenkel pairs, nearly all in halides, and a like calculation of neutral oxygen vacancies was 0.8 eV off."}, "notes": ["Charges from +2 to −2 were calculated, in a supercell of 48 atoms whose images lie 11.4 Å apart. There, at one mean-value k-point, away from Γ, VASP relaxed 14 defect structures with PBEsol, and then, with r²SCAN+rVV10, the best at each charge that the defect held. A relaxation stops, often at its first step in the second functional, once it is predicted to gain under 4 meV more in the first or 8 meV in the second, and that gain is counted. One that runs out of steps may have up to 50 meV left. The size correction (after Kumagai and Oba) uses a static permittivity of 6.9 to 7.0 by axis. Of two sites it is on the one that is lowest at a charge of +2, by 0.05 eV in PBEsol. Its other charges were started only there, and on another site its levels may differ.", "The remaining notes are on the crystal's structure and ground state.", "The gap in r²SCAN+rVV10 is typically 20 to 30% too narrow, by our tests.", "With spin–orbit coupling a gap in r²SCAN+rVV10 is usually too narrow, so it needn't be nearer the real one than the gap without."], "caution": "Some of these results are doubtful; see the notes after them.", "structure": {"cell": {"a": 7.461, "b": 12.939, "c": 7.452, "beta": 109.3}, "sites": [["Mg", "4a", 0, 0.0824, 0], ["Mg", "4a", 0.0262, 0.239, 0.5018], ["Mg", "4a", 0.031, 0.4057, 0.0222], ["Te", "4a", 0.3934, 0.086, 0.1308], ["Se", "4a", 0.3928, 0.2544, 0.6339], ["Se", "4a", 0.3947, 0.4175, 0.1332]], "relaxed_in": "r²SCAN+rVV10", "starting_structure": "a calculated one from the Alexandria database"}, "values": {"host_band_gap_eV": 3.24, "stable_charges": [2, 0, -1], "further_charges_may_be_stable": true, "transition_levels": [{"charges": "+2/0", "above_valence_band_eV": 1.58, "below_conduction_band_eV": 1.66}, {"charges": "0/-1", "above_valence_band_eV": 3.08, "below_conduction_band_eV": 0.17}], "formation_energy_with_fermi_level_at_valence_band_top_eV": {"+2": -1.51, "+1": 0.12, "0": 1.66, "-1": 4.73, "-2": 8.51}, "formation_energy_with_fermi_level_in_mid_gap_eV": 1.66, "growth_for_these_energies": {"favours_the_defect": "most", "chemical_potentials_from_elements_at_0_K_eV": {"Se": -2.95}, "in_equilibrium_with": ["the phases into which the crystal would decompose, in its place", "elemental Mg", "solid MgSe from the Materials Project"]}, "opposite_growth": {"chemical_potentials_from_elements_at_0_K_eV": {"Se": -0.98}, "in_equilibrium_with": ["the phases into which the crystal would decompose, in its place", "solid MgSe from the Materials Project", "solid MgTe from the Materials Project", "solid MgTe₂ from the Materials Project"], "adds_to_formation_energy_eV": 1.97}, "unpaired_electrons": {"+2": 0, "0": 0, "-1": 1}, "capture_of_a_carrier": {"charge_before": 1, "captures": "hole", "zero_phonon_line_eV": 1.63, "relaxation_energy_eV": 1.18, "mean_phonon_energy_meV": 20, "huang_rhys_factor": 58.1, "classical_barrier_to_nonradiative_capture_eV": 0.04, "emission_peak_if_radiative_eV": null, "emission_width_at_300_K_eV": null}}, "ground_state": {"method": "r²SCAN+rVV10", "program": "our DFT code", "energy_above_hull_meV_per_atom": 27, "magnetic_order": "none"}, "notes_on_the_results": {"notes": ["Aligned by the mean electrostatic potential, HSE06's valence-band top lies 0.30 eV below r²SCAN+rVV10's, and its conduction-band bottom 0.01 eV above r²SCAN+rVV10's, whose gap is 2.93 eV with the supercell's settings. These values leave out spin–orbit coupling, which narrows the ground state's gap by 0.13 eV. Unless it is said below, a deep level stays put while those edges move, so its depth changes by that edge's shift.", "The level (+2/0) takes more than one electron at once, but there the charge +1 lies 0.05 eV higher, so near that a negative U isn't shown.", "At a charge of +2, its 4 nearest Mg (at first 2.58 Å away) move by 0.6 to 0.8 Å outwards. At a charge of 0, its 4 nearest Mg (at first 2.58 Å away) move about 0.3 Å inwards. At a charge of −1, with one unpaired electron and 53% of the atoms' spin on four Mg, its 4 nearest Mg (at first 2.58 Å away) move about 0.4 Å inwards.", "These energies put the crystal 27 meV per atom above its competing phases of other formulas, which is within the functional's error, so it is taken as level with them, which narrows the chemical potentials' range or fixes them.", "At a charge of +1 the defect can capture a hole from the valence-band top, which frees 1.63 eV. The atoms then move, by 6.5 amu^½ Å in mass-weighted distance, and give 1.18 eV to phonons, so the emission peaks at 0.45 eV. Of that relaxation, 0.19 eV is the correction for the cell's size, mostly for the ions' polarisation beyond it. The motion and its forces are only those within the cell. By the forces that set off that motion, the phonons' mean energy is 20 meV, and so the Huang–Rhys factor is 58. That makes the band 0.36 eV wide at half its height in the cold, and 0.60 eV at 300 K. The two states' parabolas cross 0.04 eV up, which is the classical barrier to capture without light. Any error in HSE06's gap passes into these energies. This capture is at the level (+2/+1), 1.63 eV above the valence-band top and 1.61 eV below the conduction-band bottom. That isn't among the levels above, since the state at a charge of +1 misses being stable by 0.05 eV where it comes nearest. In that state, with one unpaired electron, its 4 nearest Mg (at first 2.58 Å away) move by up to 0.3 Å outwards. Stiff modes rule the phonons' mean energy, so the Huang–Rhys factor is a lower bound. By these energies so much of what the capture frees goes to phonons that it would hardly give light, so its peak and width are only for information. The hole is taken from its band's edge, though by this method it first traps itself in this crystal, by 0.22 eV, which would lower the zero-phonon line by as much. In our tests in GaN, this method's emission peaks were 0.15 to 0.9 eV too low.", "With the Fermi level less than 0.76 eV above the valence-band top its energy is below zero, so it would form until it had pushed the Fermi level back.", "HSE06 often makes so wide a gap too narrow, by a few tenths of an eV or, in the widest, by over 2 eV, so levels may lie further from one edge or both than is given, and one just inside the true gap may be missed. The edges' error also passes into the formation energies of charged states, and of those with a shallow or localised carrier."]}, "run_times": {"this_property": ["Our DFT code, r²SCAN single point, 2 runs (12 atoms): 14 s (3×3×3 k-mesh) and 37 s (5×5×5 k-mesh) on 4 vCPUs (AMD EPYC).", "Our DFT code, r²SCAN single point with band energies (12 atoms, 3×3×3 k-mesh, bands at 77 k-points): 17 s on 16 vCPUs (AMD EPYC).", "Our DFT code, r²SCAN single point with band energies, 2 runs (12 atoms): 19 s (3×3×3 k-mesh, bands at 10 k-points) and 27 s (4×4×4 k-mesh, bands at 4 k-points) on 4 vCPUs (AMD EPYC).", "Our DFT code, HSE06 single point with band energies (12 atoms, 3×3×3 k-mesh, bands at 2 k-points): 2.1 min on 16 vCPUs (AMD EPYC).", "Our DFT code, r²SCAN DFPT Γ-point phonons, permittivity and Born charges with their ground state (12 atoms, 3×3×3 k-mesh, further k-points of its own for the field's response): 74 s on 16 vCPUs (AMD EPYC).", "pydefect, finite-size charge corrections, 17 runs: 2 to 4 s each on 4 vCPUs, summing to 38 s.", "Its runs, timed or not, include those on the perfect crystal, and any on an element, but not those behind its hull of competing phases."]}}